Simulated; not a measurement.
{"formula": "SeO2", "space_group": "P4_2/mbc", "property": "relaxed structure and ground state", "method": {"name": "BEEF-vdW", "program": "VASP 6.6.1", "in_general": "The crystal is relaxed with density functional theory in VASP, a plane-wave PAW code, using BEEF-vdW, a nonlocal van der Waals functional that was trained on molecules, solids and surfaces, with spin. DFT starts from a learned potential's guess (PET-MAD or PET-OMat) where that lies near the starting structure, and from the starting structure too where the guess goes far. A few collinear magnetic orders are tried wherever a moment survives, and the relaxation keeps the starting symmetry unless such an order lowers it. All this is at 0 K, for perfectly ordered crystals, without zero-point energy, spin–orbit coupling or a Hubbard U. VASP gives the energies, forces and stresses, and our own optimiser moves the atoms and the cell, with the stress corrected for the finite cutoff."}, "values": {"volume_Å3_per_atom": 16.98, "density_g_per_cm3": 3.62, "formation_energy_eV_per_atom": -0.654, "band_gap_eV": 3.32, "least_direct_gap_eV": 3.64, "magnetic_order": "none"}, "structure": {"cell": {"a": 8.805, "c": 5.257}, "sites": [["Se", "8h", 0.1301, 0.2182, 0], ["O", "8g", 0.3656, 0.8656, 0.25], ["O", "8h", 0.0527, 0.8182, 0]], "relaxed_in": "BEEF-vdW", "starting_structure": "a measured one from the Crystallography Open Database", "before_relaxation": {"space_group": "P4_2/mbc", "cell": {"a": 8.362, "c": 5.061}, "sites": [["Se", "8h", 0.1337, 0.2102, 0], ["O", "8g", 0.362, 0.862, 0.25], ["O", "8h", 0.0571, 0.8249, 0]]}}, "measured": ["Measured at 286 K: a = 8.362 Å and c = 5.061 Å (Ståhl et al., Zeitschrift für Kristallographie 202, 99, 1992; COD 9008418). The relaxed volume is 15.2% larger. In the measured cell, the relaxed fractional coordinates put every atom within 0.08 Å of its measured place."], "notes_on_the_results": {"notes": ["Relaxed SeO₂: space group P4_2/mbc, 24 atoms in the primitive cell, 16.98 Å³ per atom, 3.62 g/cm³", "Neighbours: Se has 3 O (1 at 1.64 and 2 at 1.85 Å) [SeO₃ trigonal pyramid]. O1 has 2 Se at 1.85 Å (122° apart). O2 has 1 Se at 1.64 Å.", "The strongest bonds, judged by their lengths, form chains, and the shortest contact between those is Se–O at 2.93 Å.", "Formation energy: −0.654 eV per atom, from trigonal Se (space group P3_121) and O₂ molecules.", "Magnetism: no moments survive from a start with parallel spins.", "Band gap (BEEF-vdW): 3.32 eV, indirect, from Z to M. The least direct gap is 3.64 eV, at a point near k = (0.33, 0.33, 0). Here k is in the reciprocal axes of the conventional cell."]}, "run_times": {"this_calculation": ["VASP, BEEF-vdW single point (24 atoms, 16 k-points, spin-polarised, light settings): 2.2 min on 32 vCPUs (AMD EPYC).", "The learned potential PET-OMat, finite-difference Hessian to precondition DFT's relaxation, 2 runs (24 atoms): 11 to 12 s each on 4 vCPUs (AMD EPYC).", "VASP, BEEF-vdW relaxation, 2 runs (24 atoms): 2.1 min (54 k-points, 3 steps) and 3.9 min (16 k-points, 5 steps) on 32 vCPUs (Intel Xeon).", "VASP, BEEF-vdW single point with band energies (24 atoms, 24 k-points, bands at 41 k-points): 85 s on 32 vCPUs (Intel Xeon).", "Together these used 5.2 vCPU-hours."]}}